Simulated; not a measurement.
{"material": "amorphous Ge₂₂Sb₁₄Sn₅Se₅₉", "family": "infrared chalcogenide glasses", "design": {"base": "Se", "second": "Ge", "second_percent": 22, "third": "Sn", "third_percent": 5, "fourth": "Sb", "fourth_percent": 14}, "nominal_atomic_percent": {"Ge": 22.0, "Sb": 14.0, "Se": 59.0, "Sn": 5.0}, "method": "One cell of this glass, which learned potentials quenched from the melt and DFT then relaxed. One cell's values scatter about the glass's. The melts were cooled under a load, which was chosen to bring six trial glasses near their measured densities. So fast a quench leaves more disorder than a real glass has, and the composition may really crystallise or unmix. VASP then calculated the cells in r²SCAN+rVV10 at one k-point, without spin. A cell counts as relaxed if no force is over 0.15 eV/Å. A learned potential proposes how the ions follow a strain or a field, and directions in which it slides are pinned. That can leave one cell's modulus a fifth too high. The moduli are Voigt's averages, an upper bound. Neighbours are counted within 0.4 Å of the sum of their covalent radii but not across four-membered rings, and their means are over the atoms. The mean bond length averages each kind of bond's median. The formation energy is from the elements' crystals and molecules, whose runs had their own cutoff and k-meshes, with no correction. The electrons' responses are plain r²SCAN's. The spectrum is of independent electrons on a finer mesh, with the empty bands raised by HSE06's shift. Tauc's line is fitted where α is 100,000 to 400,000 per cm. The index is at 1550 nm, from that spectrum alone. The index leaves out the defects' absorption, below the Tauc gap or under 0.25 eV in r²SCAN. A nearly gapless cell's index can be a fifth from the others'.", "check_against_measurements": {"summary": "Against measurements on chalcogenide films and glasses, this method's mean error, and its root-mean-square error in a change, were: density 3% low and 4% (32 cases, and 1 with no value); Young's modulus 14% low and 20% (32 cases); index 7% high and 11% (18 cases); dielectric constant κ 4% high and 24% (8 cases, and 2 with no value); Tauc gap 22% low and 29% (27 cases). Over amorphous materials of all sorts, they were 1% high and 2% for 50 bond lengths, and 1% high and 13% for 53 coordination numbers. Between like materials the Tauc gap did no better than predicting no change. There were too few cases to judge dielectric constant κ. No formation energy or thermal conductivity was compared.", "properties": {"density": {"bar": "met", "least_change_taken_as_resolved": "10%"}, "Young's modulus": {"bar": "missed, with an error in a change of 20%, against a bar of 13% and 44% for predicting no change", "least_change_taken_as_resolved": "22%"}, "refractive index": {"bar": "missed, with an error in a change of 11%, against a bar of 3.5% and 22% for predicting no change", "least_change_taken_as_resolved": "13%"}, "mean bond length": {"bar": "missed, with an error in a change of 2.7% among films, against a bar of 2% and 22% for predicting no change", "least_change_taken_as_resolved": "4%"}, "mean coordination number": {"bar": "missed, with an error in a change of 13% (15% among films), against a bar of 10% and 69% for predicting no change", "least_change_taken_as_resolved": "17%"}}, "failed": {"Tauc gap, between like materials": "an error in a change of 29%, against a bar of 9% and 24% for predicting no change"}}, "atoms_in_the_cell": {"Ge": 22, "Sb": 14, "Se": 59, "Sn": 5}, "density_g_per_cm3": 4.803, "youngs_modulus_gpa": 18.018, "mean_coordination": 2.68, "mean_bond_length_angstrom": 2.532, "formation_energy_ev_per_atom": -0.203, "static_dielectric_constant": 20.472, "refractive_index": 3.005, "tauc_gap_ev": 1.403, "bulk_modulus_gpa": 15.432, "shear_modulus_gpa": 6.901, "electronic_dielectric_constant": 8.528, "hse06_gap_between_levels_at_gamma_ev": 1.468, "failures": [], "structure_from_the_learned_potential": {"cubic_cell_side_angstrom": 14.231, "positions_angstrom": {"Ge": [[5.979, 5.621, 2.469], [6.318, 3.748, 10.11], [9.222, 0.415, 3.689], [10.169, 9.262, 7.971], [1.663, 3.717, 12.108], [4.658, 5.381, 13.06], [3.898, 14.137, 7.514], [0.389, 12.451, 7.529], [12.525, 13.931, 8.704], [10.67, 5.936, 14.174], [0.396, 5.227, 4.814], [6.56, 2.399, 0.983], [6.689, 10.096, 8.577], [1.778, 13.02, 3.905], [3.796, 9.249, 12.09], [8.623, 9.736, 5.05], [13.783, 9.366, 8.225], [3.07, 10.931, 8.965], [12.294, 6.14, 7.529], [13.812, 12.555, 0.96], [5.611, 12.219, 11.361], [2.108, 10.75, 0.758]], "Sb": [[9.853, 2.939, 1.044], [3.479, 0.052, 13.764], [7.726, 5.789, 7.851], [5.235, 9.634, 1.757], [4.972, 7.73, 5.196], [1.817, 6.728, 9.974], [11.917, 6.951, 3.192], [12.625, 1.405, 3.379], [13.401, 6.573, 11.35], [3.291, 3.692, 3.929], [9.767, 2.222, 9.492], [9.989, 12.752, 10.828], [6.155, 13.189, 3.751], [1.027, 1.719, 6.286]], "Se": [[2.983, 11.852, 6.792], [5.256, 4.757, 8.196], [11.133, 9.366, 2.382], [0.389, 10.69, 2.401], [7.63, 11.13, 3.123], [6.067, 10.219, 12.535], [12.424, 2.539, 1.084], [2.341, 4.845, 6.161], [0.267, 7.126, 7.654], [9.801, 11.196, 6.717], [8.396, 8.752, 9.529], [3.843, 9.669, 3.928], [14.063, 13.666, 5.459], [7.136, 7.237, 3.793], [10.605, 7.456, 6.431], [0.827, 0.177, 1.996], [6.902, 12.351, 9.318], [0.19, 7.435, 3.994], [0.943, 11.856, 13.269], [6.401, 10.032, 6.208], [10.155, 2.514, 4.034], [4.644, 6.981, 11.36], [5.922, 14.193, 12.627], [3.409, 12.662, 10.546], [5.205, 3.256, 12.119], [11.854, 9.429, 9.619], [0.798, 3.675, 3.041], [12.88, 6.343, 0.82], [8.88, 3.725, 6.81], [2.202, 4.201, 9.852], [6.464, 6.128, 0.203], [6.606, 3.48, 3.251], [1.023, 10.144, 9.913], [11.139, 13.264, 3.203], [3.709, 6.153, 2.952], [7.63, 0.176, 1.849], [12.652, 4.392, 5.933], [3.037, 8.607, 0.33], [1.659, 1.365, 12.222], [9.457, 5.43, 1.921], [7.904, 14.012, 5.571], [12.666, 2.057, 9.398], [4.555, 9.087, 9.055], [9.979, 14.077, 8.371], [4.095, 11.989, 1.428], [10.07, 7.868, 12.973], [10.173, 11.259, 13.621], [1.848, 0.859, 8.544], [2.513, 5.001, 13.947], [13.625, 4.237, 12.465], [9.653, 0.883, 11.91], [4.207, 1.747, 1.352], [13.646, 10.498, 6.255], [10.205, 4.036, 12.865], [12.614, 12.853, 11.006], [8.134, 5.229, 10.374], [11.644, 5.512, 9.682], [6.931, 1.59, 9.329], [3.202, 0.831, 5.091]], "Sn": [[8.798, 9.35, 0.792], [11.196, 13.528, 0.403], [12.653, 1.308, 12.015], [12.28, 9.208, 14.062], [6.495, 2.419, 6.721]]}}, "structure_relaxed_by_dft": {"cubic_cell_side_angstrom": 14.354, "positions_angstrom": {"Ge": [[5.889, 5.568, 2.188], [6.271, 3.959, 10.06], [9.182, 14.154, 4.101], [10.215, 9.348, 8.141], [1.651, 3.747, 12.064], [4.605, 5.513, 13.006], [3.844, 14.224, 7.766], [0.325, 12.624, 7.56], [12.653, 14.337, 8.698], [10.805, 5.875, 0.147], [0.426, 5.222, 4.867], [6.539, 2.154, 1.009], [6.838, 10.453, 8.093], [1.922, 13.202, 3.856], [3.858, 9.506, 12.321], [8.795, 9.583, 4.942], [13.907, 9.552, 8.299], [3.172, 10.932, 8.969], [12.482, 6.276, 7.584], [14.222, 12.54, 0.892], [5.77, 12.464, 11.57], [2.417, 10.796, 0.843]], "Sb": [[9.761, 2.876, 1.284], [3.352, 0.171, 13.942], [8.259, 5.931, 8.263], [5.557, 9.856, 2.079], [5.009, 7.517, 5.103], [1.866, 6.883, 10.12], [12.164, 7.08, 3.225], [12.456, 1.22, 3.423], [13.486, 6.629, 11.494], [3.282, 3.674, 3.853], [9.637, 2.228, 9.489], [9.865, 12.865, 10.695], [5.85, 13.415, 4.188], [1.022, 1.722, 6.317]], "Se": [[2.888, 12.002, 6.863], [5.647, 5.446, 8.274], [11.616, 9.536, 2.376], [0.657, 10.778, 2.453], [7.479, 11.324, 3.62], [6.16, 10.412, 12.675], [12.312, 2.435, 1.147], [2.395, 4.847, 6.137], [0.324, 7.278, 7.789], [9.613, 11.154, 6.734], [8.412, 9.042, 9.621], [3.995, 9.696, 4.144], [14.272, 13.778, 5.397], [7.019, 7.223, 3.461], [10.873, 7.656, 6.499], [0.895, 0.157, 1.924], [7.258, 12.827, 9.809], [0.293, 7.447, 4.073], [1.29, 11.773, 13.376], [7.133, 8.448, 6.453], [10.025, 2.151, 4.104], [4.566, 7.224, 11.386], [5.756, 0.143, 12.803], [3.625, 12.75, 10.469], [5.013, 3.421, 11.974], [11.98, 9.702, 9.685], [0.742, 3.618, 3.136], [13.055, 6.263, 0.903], [9.153, 3.666, 7.062], [2.118, 4.361, 9.787], [6.517, 6.045, 14.328], [6.621, 3.533, 3.13], [1.051, 10.348, 9.969], [11.43, 13.228, 2.786], [3.624, 6.059, 2.652], [7.349, 0.025, 2.205], [12.782, 4.488, 6.007], [3.353, 8.683, 0.357], [1.635, 1.395, 12.257], [9.566, 5.396, 2.114], [7.23, 14.294, 6.171], [12.372, 2.354, 9.478], [4.607, 9.138, 8.778], [10.04, 14.155, 8.336], [4.299, 12.134, 1.489], [10.132, 7.859, 13.36], [10.383, 11.296, 13.749], [1.691, 0.917, 8.638], [2.414, 5.161, 13.839], [13.709, 4.282, 12.459], [9.577, 0.719, 12.056], [4.064, 2.067, 1.197], [13.739, 10.621, 6.287], [10.303, 4.028, 13.186], [12.844, 13.206, 10.886], [8.277, 5.009, 10.739], [11.695, 5.776, 9.737], [6.542, 1.785, 9.211], [3.285, 0.919, 5.221]], "Sn": [[9.17, 9.523, 1.062], [11.758, 13.508, 0.145], [12.396, 1.245, 12.107], [12.406, 9.326, 14.046], [6.57, 2.642, 6.621]]}}, "run_times": ["melt and quench on a learned NEP in LAMMPS, and an anneal on PET-MAD-S 1.6, 6 runs (100 atoms): 1,146 to 1,485 s each on 4 vCPUs (AMD EPYC).", "r²SCAN+rVV10 relaxation in VASP, 6 runs (100 atoms): 583 to 2,507 s each on 16 vCPUs (AMD EPYC, Intel Xeon).", "r²SCAN response to a field in VASP, 4 runs (100 atoms): 938 to 5,186 s each on 16 vCPUs (AMD EPYC, Intel Xeon).", "r²SCAN+rVV10 force constants in VASP, 3 runs (100 atoms): 486 to 627 s each on 16 vCPUs (AMD EPYC, Intel Xeon).", "r²SCAN+rVV10 elastic constants in VASP, 6 runs (100 atoms): 813 to 1,473 s each on 16 vCPUs (AMD EPYC, Intel Xeon).", "HSE06 levels in VASP, 4 runs (100 atoms): 172 to 303 s each on 16 vCPUs (AMD EPYC).", "r²SCAN optical spectrum in VASP, 4 runs (100 atoms): 363 to 506 s each on 16 vCPUs (AMD EPYC, Intel Xeon).", "r²SCAN+rVV10 force constants in VASP, with no result: 287 s on 16 vCPUs (AMD EPYC)."]}